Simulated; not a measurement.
{"what": "The passage of one Sb atom through monolayer 1H-WS₂ with O in place of one S of the upper face.", "series": ["Metals through monolayer 1H-WS₂ with O in place of one S of the upper face (the metal changes)", "Sb through openings in monolayer 1H-WS₂ (the opening changes)", "Sb through sheets with O in place of one chalcogen of the upper face (the sheet changes)"], "method": "Plane-wave PAW DFT in our DFT code, with a smooth cutoff about 540 eV, Gaussian smearing of 0.01 eV, a dipole correction and a search for lower electronic states at each minimum and top. Structures, and every value that names no other method, are from r²SCAN+rVV10 on Γ alone, at its own lattice constant. The values of HSE06+rVV10, rev-vdW-DF2, RPBE are single points at those structures, and not their own minima or saddles. HSE06's rVV10 has our DFT code's own fitted damping. RPBE has no dispersion. Each value under energies includes the change that r²SCAN+rVV10 gave on a Γ-centred 3×3 k-mesh. The periodic cell is neutral, with one guest, and the sheet free-standing, with no substrate, metal film or field. Energies are static, with no zero-point or thermal terms, and with collinear spin and no spin–orbit coupling.", "search": "The learned potential PET-MAD-S 1.6 proposed the structures: it dropped the atom on up to ten spots of each face (or of one, where they're alike) and put it at 16 random places in the sheet, all within 2.4 Å of the defect's middle, and relaxed 10 ways through, of which 3 had their minima relaxed in DFT. The minima and tops given here were then relaxed in r²SCAN+rVV10, with every atom free and the cell fixed, the tops by a climbing elastic band. The atom was also dropped into the widest channel in r²SCAN+rVV10 itself. The path is the lowest over all those hops, which may be joined through copies by symmetry. Hops that looked far lower than the highest weren't climbed. No path was tried on which the atom stays behind in place of one of the sheet's, so a lower route may exist.", "lab_check": "The barriers are unchecked, as we found no measured one for a metal's passage through a known opening. Against related measurements, mostly on supported sheets or bulk crystals, r²SCAN+rVV10 missed two of our marks. Taking a top under the free atom's energy plus 0.3 eV as passable, it gave 4 of 5 reported outcomes (3 of them inferred with DFT's help), but not the only one that was blocked, Au at bilayer silica. For K on graphene it gave a binding 46% (0.46 eV) stronger, and a height just over 7% lower, than those on graphite, against marks of 25% and 7%. It met our marks on 6 bond lengths in graphene's holes (1.2% off on average; 4 are EXAFS fits of N-doped carbon powders) and on adatoms' sites and magnetism (5 of 6 right, but not Co's site).", "known_errors": "The search can miss a lower path or minimum. A second one, with other random starts and twice the effort, moved 5 of 58 random cases' barriers by over 0.1 eV: one down by 0.4 eV (53%), and four up by 8 to 14%. Another learned potential led DFT to a barrier over 0.1 eV lower in 2 of 27 (by 4 to 5%), and to such a deeper minimum in 1 of 28 (by 7% of its binding). Cells about twice as large moved 10 barriers by 0.05 eV on average (1.5% of their mean, but 45% of the smallest), and their binding energies by up to 7%, though the cases that depend most on the k-mesh weren't among them. In 4 cases VASP, on the same structures, differed by up to 0.02 eV in the barrier (at most 8%) and up to 0.13 eV in the binding energy (29% of that one).", "definitions": "A minimum counts if the guest has pulled none of the sheet's atoms from its place and lies within 3.2 Å of the defect's axis, or else only where no other was found. A landing is the lowest such one that an atom dropped from that side relaxed into, which can lie within the sheet, or at which the proposed paths stopped at over 2.1 Å from the middle on that side, if the way from there has the same top. A barrier is the path's top over that landing, so it leaves out the energy to get away again afterwards. The binding energy is the free atom's and the empty sheet's, less that of the deepest minimum that counts, which needn't lie on the path. A height is over the sheet's middle plane, as that lies about the atom. The solid metal is rhombohedral Sb.", "empty_sheet": {"cell": "W27S53O1", "unstrained_lattice_constant_A": 3.17, "faces_are_alike": false, "widest_straight_channel_radius_to_the_nuclei_A": 1.78, "cell_moment_muB": {"r²SCAN+rVV10": 0.0, "HSE06+rVV10": 0.0, "rev-vdW-DF2": 0.0, "RPBE": 0.0}, "highest_filled_and_lowest_empty_level_from_the_upper_vacuum_eV": {"r²SCAN+rVV10": [-5.95, -4.04], "HSE06+rVV10": [-6.23, -3.89]}, "about": "This is the lowest form that was found from starts near the plain cut. One whose atoms have hopped to other sites could be lower.", "largest_move_as_the_opening_relaxed_A": 0.17}, "free_atom_moment_muB": {"r²SCAN+rVV10": 3.0, "HSE06+rVV10": 3.0, "rev-vdW-DF2": 3.0, "RPBE": 3.0}, "outcome": "In r²SCAN+rVV10 the cell's moment is 3 μB at the upper landing and 1 at the top, so the barrier assumes that the spin changes freely on the way.", "energies": {"barrier_from_above_eV": {"r²SCAN+rVV10": 7.34, "HSE06+rVV10": 6.82, "rev-vdW-DF2": 7.13, "RPBE": 7.76}, "barrier_from_below_eV": {"r²SCAN+rVV10": 7.23, "HSE06+rVV10": 6.71, "rev-vdW-DF2": 7.02, "RPBE": 7.8}, "binding_energy_eV": {"r²SCAN+rVV10": 0.34, "HSE06+rVV10": 0.38, "rev-vdW-DF2": 0.39, "RPBE": -0.13}, "top_over_the_free_atom_eV": {"r²SCAN+rVV10": 7.0, "HSE06+rVV10": 6.44, "rev-vdW-DF2": 6.74, "RPBE": 7.89}, "deepest_minimum_over_the_solid_metal_eV": {"r²SCAN+rVV10": 2.45}, "top_over_the_solid_metal_eV": {"r²SCAN+rVV10": 9.79}, "deepest_minimum_over_an_adatom_on_the_perfect_sheet_eV": {"r²SCAN+rVV10": -0.11, "HSE06+rVV10": -0.1, "rev-vdW-DF2": -0.1, "RPBE": 0.04}, "top_over_an_adatom_on_the_perfect_sheet_eV": {"r²SCAN+rVV10": 7.24, "HSE06+rVV10": 6.72, "rev-vdW-DF2": 7.03, "RPBE": 7.8}}, "agreement": {"barrier_from_above": "The 4 functionals span 0.94 eV (13% of r²SCAN+rVV10's value), and agree on the sign.", "binding_energy": "The 4 functionals span 0.52 eV (153% of r²SCAN+rVV10's value), and differ in sign.", "top_over_the_free_atom": "The 4 functionals span 1.45 eV (21% of r²SCAN+rVV10's value), and agree on the sign."}, "rates": {"about": "log₁₀ of the passages a second of an atom at the upper landing, by Arrhenius's law with an assumed, and not calculated, attempt frequency of 10¹³ per second. It leaves out getting away on the far side, and the atom's leaving by easier ways.", "at_100_C": {"r²SCAN+rVV10": -86.1, "HSE06+rVV10": -79.1, "rev-vdW-DF2": -83.3, "RPBE": -91.8, "spread_in_decades": 12.7}, "at_400_C": {"r²SCAN+rVV10": -42.0, "HSE06+rVV10": -38.1, "rev-vdW-DF2": -40.4, "RPBE": -45.1, "spread_in_decades": 7.0}}, "landing_from_above": {"height_A": 4.16, "nearest_neighbours_A": {"O": [3.08]}, "guest_hirshfeld_moment_muB": 2.68, "guest_bader_charge_e": 0.11, "largest_move_of_a_sheet_atom_A": 0.01, "cell_moment_muB": {"r²SCAN+rVV10": 3.0, "HSE06+rVV10": 3.0, "rev-vdW-DF2": 3.0, "RPBE": 3.0}, "highest_filled_and_lowest_empty_level_from_the_upper_vacuum_eV": {"r²SCAN+rVV10": [-5.5, -4.04], "HSE06+rVV10": [-5.76, -3.9]}}, "landing_from_below": {"height_A": -4.74, "nearest_neighbours_A": {"S": [3.61, 3.62, 3.76]}, "guest_hirshfeld_moment_muB": 2.74, "guest_bader_charge_e": 0.07, "largest_move_of_a_sheet_atom_A": 0.0, "cell_moment_muB": {"r²SCAN+rVV10": 3.0, "HSE06+rVV10": 3.0, "rev-vdW-DF2": 3.0, "RPBE": 3.0}, "highest_filled_and_lowest_empty_level_from_the_upper_vacuum_eV": {"r²SCAN+rVV10": [-5.6, -4.04], "HSE06+rVV10": [-5.86, -3.9]}}, "top_of_the_path": {"height_A": -0.28, "nearest_neighbours_A": {"S": [2.35, 2.46], "W": [2.48, 2.58, 2.63]}, "guest_hirshfeld_moment_muB": 0.05, "guest_bader_charge_e": 0.64, "sheet_bonds_opened": ["S–W from 2.41 to 4.17 Å", "S–W from 2.40 to 4.45 Å", "S–W from 2.41 to 2.97 Å"], "sheet_bonds_made": ["S–W from 3.91 to 2.54 Å", "S–W from 3.93 to 2.50 Å"], "largest_move_of_a_sheet_atom_A": 1.48, "cell_moment_muB": {"r²SCAN+rVV10": 1.0, "HSE06+rVV10": 1.0, "rev-vdW-DF2": 1.0, "RPBE": 1.0}, "highest_filled_and_lowest_empty_level_from_the_upper_vacuum_eV": {"r²SCAN+rVV10": [-4.77, -4.46], "HSE06+rVV10": [-4.96, -4.33]}, "energy_of_bending_the_sheet_alone_eV": 9.48}, "path": {"about": "From above to below, in r²SCAN+rVV10, without the finer mesh. Energies count from the landing from above, and the images' include the smearing's entropy.", "steps": [{"minimum_eV": 0.0, "height_A": 4.16, "nearest_neighbours_A": {"O": [3.08]}}, {"hop": "not climbed, as it looked far lower than the highest"}, {"minimum_eV": 0.99, "height_A": 1.92, "nearest_neighbours_A": {"S": [2.23], "W": [2.71, 2.72, 2.75]}}, {"hop": "climbed", "top_eV": 7.23, "images_height_A": [1.92, 1.91, 1.73, 1.13, 0.8, 0.43, 0.11], "images_eV": [0.99, 1.27, 2.65, 5.92, 6.63, 7.23, 7.01], "images_cell_moment_muB": [1.0, 1.0, 1.0, 1.0, 1.0, 1.0, 1.0]}, {"minimum_eV": 7.01, "height_A": 0.11, "nearest_neighbours_A": {"S": [2.38, 2.4], "W": [2.47, 2.61, 2.62]}}, {"hop": "climbed", "top_eV": 7.29, "images_height_A": [0.11, -0.28, -0.73, -1.06, -1.56, -1.88, -1.91], "images_eV": [7.01, 7.29, 6.84, 6.51, 3.59, 1.24, 0.98], "images_cell_moment_muB": [1.0, 1.0, 1.0, 1.0, 1.0, 1.0, 1.0]}, {"minimum_eV": 0.98, "height_A": -1.91, "nearest_neighbours_A": {"S": [2.23], "W": [2.69, 2.73, 2.75]}}, {"hop": "not climbed, as it looked far lower than the highest"}, {"minimum_eV": 1.45, "height_A": -2.12, "nearest_neighbours_A": {"W": [2.79, 2.81, 2.84]}}, {"hop": "not climbed, as it looked far lower than the highest"}, {"minimum_eV": 1.43, "height_A": -2.12, "nearest_neighbours_A": {"W": [2.79, 2.81, 2.85]}}, {"hop": "not climbed, as it looked far lower than the highest"}, {"minimum_eV": 0.28, "height_A": -4.03, "nearest_neighbours_A": {"S": [2.4]}}, {"hop": "not climbed, as it looked far lower than the highest"}, {"minimum_eV": 0.11, "height_A": -4.74, "nearest_neighbours_A": {"S": [3.61, 3.62, 3.76]}}], "crosses_this_far_from_the_axis_A": 2.4, "higher_paths_tops_eV": [7.68, 7.99]}, "structures": {"about": "Cartesian positions in Å, from r²SCAN+rVV10, of the guest and of 24 of the sheet's atoms about its way.", "cell": [[14.265, 8.236, 0.0], [-14.265, 8.236, 0.0], [0.0, 0.0, 17.0]], "empty": ["W 3.15 -1.82 -0.02", "W 1.52 0.88 -0.08", "S 3.10 0.01 1.53", "S 3.17 0.01 -1.59", "W 4.74 0.92 0.00", "W -1.52 0.88 -0.08", "O 0.00 0.00 1.01", "S 0.00 0.00 -1.73", "S -1.55 2.68 1.53", "S -1.60 2.74 -1.59", "W 0.00 3.64 -0.02", "S 1.55 2.68 1.53", "S 1.60 2.74 -1.59", "S 0.00 5.46 1.56", "W 3.16 3.64 0.00", "S 4.74 2.74 1.57", "S 4.76 2.75 -1.55", "S -1.54 -2.68 1.53", "S -1.57 -2.75 -1.59", "W 0.00 -1.76 -0.08", "S 1.54 -2.68 1.53", "S 1.57 -2.75 -1.59", "S -3.10 0.01 1.53", "S -3.17 0.01 -1.59"], "landing_from_above": ["Sb 0.00 0.00 4.07", "W 3.15 -1.82 -0.02", "W 1.52 0.88 -0.08", "S 3.09 0.01 1.53", "S 3.17 0.01 -1.59", "W 4.74 0.92 0.00", "W -1.52 0.88 -0.08", "O 0.00 0.00 1.00", "S 0.00 0.00 -1.74", "S -1.55 2.67 1.53", "S -1.60 2.74 -1.59", "W 0.00 3.64 -0.02", "S 1.55 2.67 1.53", "S 1.60 2.74 -1.59", "S 0.00 5.46 1.56", "W 3.16 3.64 0.00", "S 4.74 2.74 1.57", "S 4.76 2.75 -1.55", "S -1.54 -2.68 1.53", "S -1.58 -2.75 -1.59", "W 0.00 -1.76 -0.08", "S 1.54 -2.68 1.53", "S 1.58 -2.75 -1.59", "S -3.09 0.01 1.53", "S -3.17 0.01 -1.59"], "landing_from_below": ["Sb 0.00 2.20 -4.78", "W 3.15 -1.82 -0.02", "W 1.52 0.88 -0.08", "S 3.09 0.01 1.53", "S 3.17 0.01 -1.59", "W 4.74 0.92 0.00", "W -1.52 0.88 -0.08", "O 0.00 0.00 1.01", "S 0.00 0.00 -1.73", "S -1.55 2.68 1.54", "S -1.60 2.74 -1.59", "W 0.00 3.64 -0.02", "S 1.55 2.68 1.54", "S 1.60 2.74 -1.59", "S 0.00 5.46 1.56", "W 3.16 3.65 0.01", "S 4.74 2.74 1.57", "S 4.76 2.75 -1.55", "S -1.54 -2.68 1.53", "S -1.57 -2.75 -1.59", "W 0.00 -1.76 -0.07", "S 1.54 -2.68 1.53", "S 1.57 -2.75 -1.59", "S -3.09 0.01 1.53", "S -3.17 0.01 -1.59"], "top_of_the_path": ["Sb 1.64 1.88 -0.42", "W 3.55 -2.03 0.00", "W 1.53 -0.59 -0.18", "S 3.22 -0.08 1.50", "S 3.43 -0.22 -1.64", "W 4.85 0.91 0.00", "W -1.61 0.83 -0.13", "O -0.21 -0.23 0.91", "S -0.21 -0.22 -1.84", "S -1.49 2.66 1.45", "S -1.62 2.74 -1.61", "W -0.04 3.88 -0.11", "S 1.57 3.13 1.70", "S 1.37 3.36 -2.22", "S -0.01 5.59 1.57", "W 3.24 3.86 0.02", "S 4.74 2.78 1.56", "S 4.76 2.77 -1.56", "S -1.76 -2.79 1.59", "S -1.86 -2.94 -1.73", "W -0.43 -2.03 -0.16", "S 1.51 -2.55 1.44", "S 1.60 -2.67 -1.57", "S -3.12 -0.03 1.51", "S -3.26 -0.02 -1.63"]}, "run_times": ["relaxation with r²SCAN+rVV10 in our DFT code (3 atoms): 5 s on 8 vCPUs (AMD EPYC).", "starting structures, relaxed by the learned potential PET-MAD-S 1.6 (81 atoms): 51 s on 4 vCPUs (AMD EPYC).", "r²SCAN+rVV10 relaxations in our DFT code, with searches for lower electronic states, 19 runs (81 to 82 atoms): 87 to 743 s each on 16 vCPUs (AMD EPYC, Intel Xeon).", "a search for resting places and paths, by the learned potential PET-MAD-S 1.6 (82 atoms): 2,411 s on 8 vCPUs (AMD EPYC).", "r²SCAN+rVV10 climbing elastic band in our DFT code, with a search for lower electronic states at its top, 5 runs (82 atoms): 1,910 to 6,136 s each on 16 vCPUs (AMD EPYC, Intel Xeon).", "single points in our DFT code, with searches for lower electronic states, by r²SCAN+rVV10, rev-vdW-DF2, RPBE, 5 runs (1 to 82 atoms): 119 to 1,635 s each on 16 vCPUs (AMD EPYC, Intel Xeon).", "HSE06+rVV10 single point in our DFT code, started from r²SCAN+rVV10's, with searches for lower electronic states, 3 runs (82 atoms): 43 to 46 s each on one H100.", "single points in our DFT code, with searches for lower electronic states, by r²SCAN+rVV10 (81 atoms): 711 s on 16 vCPUs (Intel Xeon).", "HSE06+rVV10 single point in our DFT code, started from r²SCAN+rVV10's, with searches for lower electronic states, 2 runs (1 to 81 atoms): 12 to 33 s each on one H200.", "r²SCAN+rVV10 relaxation of the solid metal in our DFT code (2 atoms): 28 s on 8 vCPUs (AMD EPYC)."]}